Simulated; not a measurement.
{"material": "amorphous Zr₅₂Al₂₄Si₁₉Hf₅ oxynitride with 36% N", "nominal_atomic_percent": {"Al": 9.25, "Hf": 1.93, "N": 22.12, "O": 39.32, "Si": 7.33, "Zr": 20.05}, "how_its_cells_were_made": "The learned potential PET-MAD-S 1.6 cooled 6 melts of about 100 atoms (starting temperature 3600 to 4200 K) at 79 to 93 K/ps, with its pressure corrected to DFT's, to 45% of their starting temperature, and then to 300 K in a few ps. VASP, in r²SCAN+rVV10 without spin, then relaxed each glass's atoms and volume at 0 K. Springs kept the hot anions from pairing. So fast a quench leaves more disorder than a real glass has, and the composition may really crystallise or unmix.", "cell": "Number 4 of 6. One cell's values scatter about the glass's.", "atoms_in_the_cell": {"Al": 9, "Hf": 2, "N": 23, "O": 39, "Si": 7, "Zr": 21}, "structure": {"method": "A learned potential's quench, last relaxed in r²SCAN+rVV10 by our DFT code.", "cubic_cell_side_angstrom": 10.813, "positions_angstrom": {"Al": [[0.26, 7.05, 3.43], [5.32, 5.8, 1.66], [8.4, 4.96, 2.63], [10.09, 8.54, 0.81], [4.12, 3.46, 5.73], [7.38, 9.85, 9.93], [8.32, 2.19, 9.98], [5.75, 1.48, 8.2], [9.63, 0.59, 0.67]], "Hf": [[10.26, 9.15, 6.39], [7.17, 6.73, 7.95]], "N": [[9.87, 5.38, 3.73], [8.71, 2.5, 6.01], [5.69, 7.41, 6.57], [8.84, 10.18, 4.87], [6.51, 8.41, 9.12], [6.65, 9.52, 2.74], [4.91, 1.83, 1.63], [10.79, 1.97, 4.15], [5.11, 4.46, 0.5], [6.26, 10.19, 5.6], [5.41, 5.98, 8.99], [7.62, 5.16, 6.39], [6.8, 6.0, 2.8], [3.57, 4.35, 7.27], [3.82, 8.05, 8.98], [4.43, 8.18, 3.63], [4.37, 0.15, 8.5], [1.83, 6.36, 7.98], [1.88, 8.19, 3.04], [5.1, 2.35, 9.72], [5.43, 2.01, 6.29], [3.93, 9.91, 1.51], [5.48, 7.58, 0.87]], "O": [[1.13, 3.64, 5.84], [3.38, 9.45, 6.39], [2.41, 1.49, 0.59], [8.64, 5.68, 1.01], [8.81, 0.69, 2.21], [9.77, 7.87, 2.4], [4.05, 0.47, 4.24], [0.86, 9.07, 7.9], [2.28, 3.84, 9.61], [3.43, 6.59, 5.21], [2.28, 10.08, 10.04], [10.73, 10.19, 1.23], [10.1, 2.15, 0.11], [1.92, 1.43, 7.23], [3.14, 3.02, 4.28], [6.16, 10.62, 0.19], [7.55, 7.8, 4.41], [1.61, 5.85, 3.6], [10.71, 7.7, 5.07], [3.99, 5.84, 2.77], [7.21, 2.39, 0.58], [8.45, 8.74, 0.28], [5.37, 4.52, 4.97], [8.54, 3.93, 9.72], [8.76, 7.89, 6.94], [1.57, 3.35, 2.12], [7.83, 3.43, 3.14], [6.48, 1.42, 3.99], [1.78, 0.12, 2.94], [0.82, 7.94, 0.26], [10.29, 5.26, 6.92], [8.59, 0.37, 10.11], [10.65, 2.95, 8.05], [7.52, 2.2, 8.34], [8.8, 6.3, 9.22], [0.84, 10.32, 5.28], [9.84, 0.22, 7.23], [6.88, 10.69, 8.16], [0.0, 4.88, 10.56]], "Si": [[5.25, 7.51, 9.88], [5.04, 8.82, 2.15], [7.33, 9.44, 4.44], [5.62, 2.9, 0.49], [5.42, 0.78, 5.08], [3.0, 6.86, 3.57], [9.25, 5.26, 10.37]], "Zr": [[1.05, 3.13, 0.21], [7.68, 7.68, 2.06], [8.84, 3.86, 7.59], [10.43, 0.17, 3.55], [1.97, 9.56, 1.31], [1.76, 7.86, 9.24], [4.15, 0.45, 10.61], [3.08, 1.83, 2.66], [4.29, 4.21, 9.36], [0.19, 1.8, 6.26], [8.02, 0.64, 6.59], [9.24, 6.26, 5.59], [5.36, 9.32, 7.48], [6.76, 0.79, 2.0], [3.81, 6.48, 7.27], [1.39, 4.41, 7.72], [2.47, 10.54, 7.92], [0.76, 3.97, 3.92], [7.09, 3.35, 4.93], [5.62, 6.58, 4.63], [2.78, 9.64, 4.42]]}}, "density": {"method": "The volume that VASP's r²SCAN+rVV10 gave after the learned potential's quench.", "known_error": "It was 4% from the measured density (root mean square) in 45 oxide glasses and dense films.", "g_per_cm3": 4.81}, "thermal_conductivity": {"method": "Calculated by the harmonic theory of Allen and Feldman, in r²SCAN+rVV10 without spin, by our plane-wave PAW DFT code. That relaxed the cell's atoms again at its volume, to 0.003 eV/Å, and found its force constants by perturbation theory, at 500 eV and Γ. They were interpolated to 4×4×4 wavevectors, with the long-ranged forces of the Born charges. A mode's diffusivity sums its couplings to the others by the heat flux, and we gave that sum's delta function a Gaussian's standard deviation of 1.3 meV, which is four spacings of the lower half of the modes. The modes have Bose–Einstein statistics, and the structure is frozen at every temperature. Anharmonicity, the long free paths of sound waves, any electrons' heat and a film's interfaces are left out.", "known_error": "It usually reads low, and it failed its check on films. For about 55 bulk oxide glasses at room temperature, it gave a median 0.8 of the measured value, and 0.65 to 1.1 for eight in ten. About a quarter of those were measured as diffusivities, which we multiplied by our own heat capacities. For 19 oxide and nitride films the median was 0.8 too, but that range was 0.5 to 1.6, and it predicted the changes between one laboratory's films no better than assuming none. In–Zn and In–Ga–Zn oxides read 0.45 to 0.75, and no oxide of Hf or Zr could be checked. Other temperatures are nearly unchecked, and the cold values can be much lower still, as Si₃N₄'s was at 100 K.", "at_300_k_w_per_m_k": 0.904, "along_x_y_and_z_at_300_k_w_per_m_k": [0.925, 0.867, 0.919], "by_temperature_w_per_m_k": {"100 K": 0.401, "150 K": 0.586, "200 K": 0.725, "250 K": 0.828, "300 K": 0.904, "400 K": 1.0, "500 K": 1.06, "600 K": 1.09}}, "dielectric_response": {"method": "Perturbation theory in r²SCAN+rVV10 by our DFT code, on a shifted 2×2×2 mesh, with the ions' part from the harmonic modes at Γ. One soft mode can dominate that part in a cell.", "known_error": "These weren't themselves checked against measurements. In 356 oxide cells both constants were a median 2% above those of a method in VASP, whose static constant erred by about 25% against measured oxides. That one was 1.6 to 1.8 times too high for five of nine films with much La or Zr, and only 0.4 to 0.6 of the four highest measured constants, those of Nb₂O₅, SrTa₂O₆, LaLuO₃ and a bismuth borate.", "electronic_dielectric_constant": 4.78, "static_dielectric_constant": 17.1, "mean_born_charges_e": {"Al": 3.01, "Hf": 5.14, "N": -2.88, "O": -2.42, "Si": 3.31, "Zr": 4.76}}, "run_times": ["r²SCAN+rVV10 relaxation, perturbation theory with a field and Allen–Feldman sums in our DFT code (101 atoms): 526 s on 16 vCPUs (AMD EPYC)."]}